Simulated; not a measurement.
{"formula": "TeI", "space_group": "C2/m", "property": "relaxed structure and formation energy", "method": {"name": "r²SCAN+rVV10", "program": "dft", "known_error": "On crystals of molecules or chains in our tests, it missed measured formation enthalpies by 0.07 eV per atom and volumes by 3% on average. Its competing phases and elements may have used one too. Put on one zero, their energies agreed within 0.13 meV per atom in nine of ten, but about one magnetic run in fifty ended in another state."}, "notes": ["The values with spin–orbit coupling rest on a further run, with no atom moved. All the others leave it out.", "The hull is built from a list of measured and predicted phases of these elements, in the same method. Most of those were relaxed by a learned potential and then loosely by DFT, which in a few left the potential's cell as it was.", "A label such as Te1 counts that element's sites, in the structure's order.", "With spin–orbit coupling a gap in r²SCAN+rVV10 is usually too narrow, so it needn't be nearer the real one than the gap without."], "caution": "Some of these results are doubtful; see the notes after them.", "structure": {"cell": {"a": 15.622, "b": 4.199, "c": 12.144, "beta": 128.93}, "sites": [["Te", "4i", 0.0813, 0, 0.3433], ["Te", "4i", 0.302, 0, 0.6833], ["I", "4i", 0.1049, 0, 0.9403], ["I", "4i", 0.3431, 0, 0.3122]], "relaxed_in": "r²SCAN+rVV10", "before_relaxation": {"source": "a measured one from the Crystallography Open Database", "space_group": "C2/m", "cell": {"a": 15.383, "b": 4.182, "c": 11.999, "beta": 128.09}, "sites": [["Te", "4i", 0.0708, 0, 0.3318], ["Te", "4i", 0.3066, 0, 0.6859], ["I", "4i", 0.1107, 0, 0.9484], ["I", "4i", 0.3463, 0, 0.3175]]}}, "values": {"formation_energy_eV_per_atom": -0.09, "energy_above_hull_meV_per_atom": 0, "cohesive_energy_eV_per_atom": 2.07, "band_gap_eV": 0.91, "gap_is_direct": false, "least_direct_gap_eV": 1.17, "density_g_per_cm3": 5.46, "volume_Å3_per_atom": 38.73, "magnetic_order": "none", "formation_energy_with_spin_orbit_eV_per_atom": -0.085, "band_gap_with_spin_orbit_eV": 0.75, "least_direct_gap_with_spin_orbit_eV": 0.95, "dimensions_of_bonding": 1, "is_polar": false, "nearest_neighbours_Å": {"Te–I": 2.78, "Te–Te": 2.93}, "neighbours": {"Te1": "1 I at 2.78 Å and 3 Te (2 at 2.93 and 1 at 3.32 Å)", "Te2": "3 Te (2 at 2.93 and 1 at 3.32 Å) and 2 I at 3.12 Å", "I1": "1 Te at 2.78 Å", "I2": "2 Te at 3.12 Å (85° apart)"}, "lowest_mixture_of_other_formulas": [{"formula": "Te2I", "space_group": "C2/m", "share_of_atoms": 0.643, "formation_energy_eV_per_atom": -0.068, "structure_is_from": "our own calculations"}, {"formula": "TeI4", "space_group": "Pnma", "share_of_atoms": 0.357, "formation_energy_eV_per_atom": -0.13, "structure_is_from": "the Materials Project"}], "energy_above_that_mixture_meV_per_atom": 0}, "measured": ["Measured at an unlisted temperature: a = 15.383 Å, b = 4.182 Å, c = 11.999 Å and β = 128.09° (Kniep et al., Zeitschrift für anorganische und allgemeine Chemie 422, 17, 1976; COD 1527659). The relaxed volume is 2.0% larger. In the measured cell, the relaxed fractional coordinates put every atom within 0.14 Å of its measured place.", "Measured: band gap 0.78 eV (β, single crystal, thermal gap from conductivity, electrical conductivity vs temperature).", "Measured on TeI (α, P-1): band gap 1.3 eV (single crystal, electrical conductivity vs temperature).", "Measured: density 5.57 g/cm³ (β, single crystal, observed density, direct density measurement).", "Measured: density 5.56 g/cm³ (β, single crystal).", "Measured on TeI (α, P-1): formation enthalpy -7.91 kJ/mol (298.15 K, e.m.f.).", "Measured on TeI (α, P-1): formation enthalpy -7.95 kJ/mol (298.15 K, vapour pressure).", "Measured on TeI (α, P-1): optical gap 1.32 eV (optical).", "Measured on TeI (α, P-1): optical gap 1.0 eV (powder, diffuse reflectance).", "Measured: volume 37.97 Å³/atom (diffraction)."], "notes_on_the_results": {"notes": ["DFT reaches this structure both by itself and after a learned potential has taken the relaxation's first steps. No distortion of lower symmetry was looked for, except any that an order of spins or orbitals brings, so the crystal may be unstable against one.", "The strongest bonds, judged by their lengths, form chains, and the shortest contact between those is I–I at 3.62 Å.", "The formation energy is relative to trigonal Te and solid I₂.", "The Te₂I in the mixture lies 3 meV per atom below a measured form, which is in space group Pnma (COD 1527658).", "Another structure of this formula, a measured one (COD 1527660) in space group P-1, lies 9 meV per atom above the crystal.", "No moments survive from a start with parallel spins.", "The band gap is indirect, from a point near k = (0, 0.03, 0.33) to the zone-boundary point k = (1, 0, 0). The least direct gap lies at the zone-boundary point k = (1, 0, 0). Here k is in the reciprocal axes of the conventional cell.", "At its size, the gap in r²SCAN+rVV10 is typically 20 to 40% too narrow, by our tests, and can be under half the real one."]}, "run_times": {"relaxation_and_ground_state": ["r²SCAN+rVV10 single point, 3 runs (8 atoms): from 6 s (40 k-points) to 14 s (36 k-points, spin-polarised) on 4 vCPUs, summing to 33 s.", "r²SCAN+rVV10 relaxation, 4 runs (8 atoms): from 19 s (36 k-points, 7 steps) to 2.0 min (81 k-points, 7 steps) on 4 vCPUs, summing to 3.4 min.", "r²SCAN+rVV10 single point with band energies, 2 runs (8 atoms, 81 k-points): 9 s (bands at 17 k-points) and 2.1 min (bands at 133 k-points) on 4 vCPUs (AMD EPYC).", "r²SCAN+rVV10 single point with band energies (8 atoms, 81 k-points, bands at 15 k-points): 5 s on 16 vCPUs (AMD EPYC).", "r²SCAN+rVV10+SOC single point with band energies (8 atoms, 40 k-points, bands at 12 k-points): 21 s on 4 vCPUs (AMD EPYC 9R45).", "r²SCAN+rVV10+SOC single point with band energies (8 atoms, 40 k-points, with a search for the band edges over many further k-points): 3 s on one H100 GPU.", "Together these used 27 vCPU-minutes and 3 s of an H100."]}}